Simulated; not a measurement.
{"formula": "Sr2MnBr6", "space_group": "P2_1/c", "property": "magnetic ordering temperature, exchange couplings and magnons", "method": {"name": "r²SCAN+U+rVV10 (U = 1.7 eV on Mn) fit to collinear orders' energies, with a classical Monte Carlo", "program": "The DFT code and UppASD 6.0.2", "known_error": "On oxides and fluorides with a U it was mostly too low, and came within a quarter of the measured ordering temperature for 7 of 9 in our first test but only 1 of 11 in a second, where it gave 0.1 to 2 times the measured one, and it was far too high for a ferromagnetic iodide."}, "notes": ["These values belong to the calculated collinear order, which may well not be the real one, and another order would have others.", "The couplings are from the energies of collinear orders, with the relaxed crystal held. 13 runs were made, in cells of up to 36 atoms. The k-meshes have 12 to 24 points.", "The Curie–Weiss temperature is much rougher than an ordering temperature, and can have the wrong sign where couplings compete.", "A coupling's neighbours are the number of such pairs that an atom of its first site has, on average.", "With the same couplings, quantum spins S would have mean-field and Curie–Weiss temperatures (S + 1)/S times as large as these classical ones.", "With a U the couplings and magnons may still be too strong. Classical spins order too low, which can hide that in the temperature.", "The remaining notes are on the crystal's structure and ground state.", "In our tests on five chlorides and bromides, the gap in r²SCAN with a U was up to 1.5 eV too narrow.", "r²SCAN+U+rVV10 can choose the wrong magnetic order, or give one to a crystal that really has none."], "values": {"neel_temperature_K": 1.3, "mean_field_temperature_K": 2.3, "curie_weiss_temperature_K": -4.0, "model_keeps_the_order": true, "magnon_bandwidth_meV": null, "mean_spins_with_what_they_induce_μB": {"Mn": 5.0}, "chief_couplings": [{"pair": "Mn–Mn", "distance_Å": 7.13, "neighbours": 4, "spins": "opposed", "J_meV": -0.12}, {"pair": "Mn–Mn", "distance_Å": 7.22, "neighbours": 4, "spins": "opposed", "J_meV": -0.09}, {"pair": "Mn–Mn", "distance_Å": 7.88, "neighbours": 2, "spins": "parallel", "J_meV": -0.11}]}, "structure": {"cell": {"a": 6.834, "b": 7.881, "c": 11.893, "beta": 124.05}, "sites": [["Sr", "4e", 0.2878, 0.1105, 0.7466], ["Mn", "2a", 0, 0, 0], ["Br", "4e", 0.1347, 0.0288, 0.2549], ["Br", "4e", 0.2187, 0.6925, 0.0566], ["Br", "4e", 0.3862, 0.1714, 0.0583]], "relaxed_in": "r²SCAN+U+rVV10 (U = 1.7 eV on Mn)", "starting_structure": "a calculated one from the Alexandria database"}, "ground_state": {"method": "r²SCAN+U+rVV10", "program": "dft", "energy_above_hull_meV_per_atom": 0, "magnetic_order": "antiferromagnetic"}, "notes_on_the_results": {"notes": ["They are fitted to E = −Σ J e·e over pairs of unit vectors, so a positive J favours parallel spins. There are 4 couplings, out to 7.9 Å, which take in those of longer bonds. Of the couplings, 1 is too small to tell from none, and taken as none. The fit misses the energies by 0.01 meV per spin, where those energies span 0.81 meV per spin.", "All of one atom's couplings add up to: Mn +0.59 meV. In such a sum each counts as positive where it favours this order. In the model, parallel spins lie 0.81 meV per spin above this order, with the structure held.", "Cooled in UppASD, the model ends in a spiral or canted state, under 0.01 meV per spin below this order. That gain is only 0.5% of the cooled state's energy. In that state the Mn–Mn pairs at 7.13 Å that are opposed in this order have a mean cosine of −0.92, and the Mn–Mn pairs at 7.88 Å that are parallel in this order have a mean cosine of +0.71. That is so near to this order that it counts as the same.", "Since this order isn't stable in the model, it has no magnons."]}, "run_times": {"this_property": ["r²SCAN+U+rVV10 single point, 13 runs (spin-polarised): from 8 s (18 atoms, 24 k-points) to 34 s (36 atoms, 12 k-points) on 16 vCPUs, summing to 4.8 min.", "UppASD, classical Heisenberg Monte Carlo temperature scan with the model's ground state (2 spins and 10 couplings per cell, supercells of some thousands of spins): 35 s on 16 vCPUs (AMD EPYC).", "Together these used 86 vCPU-minutes."]}}